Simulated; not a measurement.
{"formula": "InS", "space_group": "P-6m2", "property": "refractive index and optical absorption", "method": {"name": "r²SCAN+rVV10 by independent particles, moved to HSE06's gap, without excitons, local fields, phonons or spin–orbit coupling", "program": "dft", "known_error": "In our tests on 54 crystals with direct gaps over 1.2 eV, it missed the refractive index measured below the gap by 3% on average, while Abbe numbers were about a quarter too high, and absorption near the edge was often only half the measured."}, "notes": ["Local fields would lower the index and the absorption most for light polarised perpendicular to its layers. In our tests on four layered semiconductors, that index less the one within the layers was 0.2 to 0.6 too high, so a large birefringence may be half the real one, and a small one many times too small or of the wrong sign.", "The onsets share the error of HSE06's gap. In our tests on 150 semiconductors to which it gave 1 to 4 eV, HSE06 missed the measured gap by 0.3 eV on average, and was up to about 1 eV too narrow in ionic ones.", "The remaining notes are on the crystal's structure and ground state.", "The gap in r²SCAN+rVV10 is typically 20 to 30% too narrow, by our tests."], "caution": "Some of these results are doubtful; see the notes after them.", "structure": {"cell": {"a": 3.869, "c": 16.24}, "sites": [["In", "2g", 0, 0, 0.0859], ["In", "2h", "1/3", "2/3", 0.4141], ["S", "2g", 0, 0, 0.3421], ["S", "2i", "2/3", "1/3", 0.1579]], "relaxed_in": "r²SCAN+rVV10", "starting_structure": "a guess, made by putting other elements into another crystal's structure, and relaxing or resizing it with learned potentials"}, "values": {"refractive_index_at_long_wavelengths": 2.57, "electronic_permittivity": 6.59, "refractive_index_at_589_nm": 2.78, "refractive_index_at_589_nm_by_polarisation": {"across c": 2.71, "along c": 2.94}, "birefringence_at_long_wavelengths": 0.131, "birefringence_at_589_nm": 0.227, "abbe_number": null, "onset_of_direct_absorption_at_1_per_μm_eV": 1.74, "onset_above_band_gap_eV": 0.08, "onset_of_direct_absorption_at_10_per_μm_eV": 3.42, "direct_absorption_at_589_nm_per_μm": 2.1, "efficiency_of_an_ideal_solar_cell_0.5_μm_thick_by_direct_absorption_percent": 24.9}, "ground_state": {"method": "r²SCAN+rVV10", "program": "dft", "energy_above_hull_meV_per_atom": 14, "magnetic_order": "none"}, "notes_on_the_results": {"notes": ["Every transition is moved up by 0.45 eV, which makes the least direct gap 1.66 eV, as in HSE06. That is also its band gap.", "The transition across r²SCAN+rVV10's least direct gap, at Γ, is allowed: its Kane energy 2|p|²/m is 2.74 eV, as a mean over polarisations (0.00 across c and 8.2 along c).", "Some polarisation reaches 1 per μm at 1.67 eV, and at 3.06 eV all of them do, a spread of 1.39 eV. By axis, it is first reached at 3.06 eV across c and 1.67 eV along c.", "Up to 9 eV, the mean ε₂, smoothed, has peaks of 12 at 4.2 eV, 11 at 5.8 eV and 8.0 at 7.7 eV.", "Light of 589 nm lies above the direct gap, so the index there is the real part of a complex one, which we haven't tested and which can change fast with the wavelength. The mean index rises by 0.0990 from 656 to 486 nm, for an Abbe number of 18.0, which doesn't count, since the crystal absorbs at or near those wavelengths.", "Sunlight (AM1.5G) offers 23.8 mA/cm² above the band gap of 1.66 eV, of which a film 500 nm thick on a mirror, with no reflection at its front, absorbs 19.9. With only the radiative loss of a perfect absorber with that gap, a film's efficiency would be 24.9%.", "The remaining notes are on the crystal's structure and ground state.", "The crystal lies 14 meV per atom above another structure of this formula, a measured one (COD 1540925) in space group Pnnm."]}, "run_times": {"this_property": ["HSE06 single point (8 atoms, 98 k-points): 16 s on 16 vCPUs (AMD EPYC).", "r²SCAN+rVV10 single point with independent-particle optics, 2 runs (8 atoms, 98 k-points): 16 s (1 k-point for the optics, 13 empty bands) and 1.9 min (39 empty bands) on 4 vCPUs (AMD EPYC).", "Together these used 13 vCPU-minutes."]}}